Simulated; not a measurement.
{"formula": "Ba3(PO4)2", "space_group": "R-3m", "property": "elastic stiffness", "method": {"name": "r²SCAN, from the stresses under strains of about 1% with the atoms relaxed, at 0 K", "program": "dft", "known_error": "In our tests of r²SCAN on semiconductors and insulators without moments, the bulk modulus was typically 6% from the measured one (167 crystals), and the shear modulus 4%, mostly too high (57)."}, "notes": ["The constants are the independent ones, in Voigt's notation, with x along a and y in the plane of a and b.", "The first three moduli are a polycrystal's, as Hill's means of Reuss's and Voigt's bounds, and they give the sound speeds and the Debye temperature. The hydrostatic bulk modulus is a single crystal's, in the limit of zero pressure. The minimum conductivity is Cahill's estimate of what vibrations alone would carry in the same solid fully disordered, at high temperature, and isn't the crystal's.", "An elastically stable crystal can still have unstable vibrations.", "The remaining notes are on the crystal's structure and ground state.", "The gap in r²SCAN is typically 20 to 30% too narrow, by our tests."], "values": {"bulk_modulus_GPa": 80.3, "shear_modulus_GPa": 37.3, "young_modulus_GPa": 96.9, "poisson_ratio": 0.3, "elastically_stable": true, "elastic_constants_GPa": {"C11": 130, "C12": 62.2, "C13": 48.4, "C33": 146, "C44": 39.9, "C14": -10.9}, "density_g_per_cm3": 5.22, "hydrostatic_bulk_modulus_GPa": 80.3, "bulk_modulus_bounds_GPa": [80.3, 80.3], "shear_modulus_bounds_GPa": [35.5, 39.1], "universal_anisotropy_index": 0.5, "bulk_over_shear_modulus": 2.15, "young_moduli_along_x_y_z_GPa": [88.6, 88.6, 121], "linear_compressibilities_along_x_y_z_per_TPa": [4.19, 4.19, 4.08], "longitudinal_sound_speed_km_per_s": 4.99, "transverse_sound_speed_km_per_s": 2.67, "mean_sound_speed_km_per_s": 2.99, "debye_temperature_K": 363, "minimum_lattice_thermal_conductivity_W_per_m_K": 0.96}, "measured": ["Measured: density 5.25 g/cm³."], "structure": {"cell": {"a": 5.613, "c": 21.063}, "sites": [["Ba", "3a", 0, 0, 0], ["Ba", "6c", 0, 0, 0.2088], ["P", "6c", 0, 0, 0.4075], ["O", "6c", 0, 0, 0.3345], ["O", "18h", 0.1501, 0.8499, 0.5674]], "relaxed_in": "r²SCAN", "starting_structure": "a measured one from the Crystallography Open Database"}, "ground_state": {"method": "r²SCAN", "program": "dft", "energy_above_hull_meV_per_atom": 0, "magnetic_order": "none"}, "run_times": {"this_property": ["r²SCAN relaxation in a fixed cell for the elastic constants, 4 runs (13 atoms, 108 k-points, 5 steps): 9 to 11 s each on 16 vCPUs (AMD EPYC), summing to 42 s.", "r²SCAN relaxation in a fixed cell for the elastic constants (13 atoms, 108 k-points, 2 steps): 10 s on 4 vCPUs (AMD EPYC).", "Together these used 12 vCPU-minutes."]}}